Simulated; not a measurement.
{"formula": "Cu3Ir3S8", "space_group": "R-3m", "property": "plasma frequency and Fermi velocity", "method": {"name": "r²SCAN", "program": "The DFT code and BoltzTraP2 26.3.1", "known_error": "In our tests on 28 metals, its plasma frequencies missed the measured ones by 13% in the median and were mostly too high, most of all in the magnets Fe and FeSn, at 1.7 and 2.6 times the measured."}, "notes": ["BoltzTraP2 interpolated the bands from 264 irreducible k-points. The sums over the Fermi surface are at 300 K, without spin–orbit coupling. The plasma frequency is Drude's, unscreened. All electrons are taken to have one mean free path λ, which isn't calculated. Correlations that make electrons heavier are left out."], "values": {"plasma_frequency_eV": 1.38, "rms_fermi_velocity_1e5_m_per_s": 1.46, "resistivity_times_mean_free_path_1e-16_ohm_m2": 40.9, "lowest_plasma_frequency_eV": 1.34, "highest_plasma_frequency_eV": 1.46, "resistivity_times_mean_free_path_along_best_axis_1e-16_ohm_m2": 38.6, "resistivity_times_mean_free_path_along_worst_axis_1e-16_ohm_m2": 42.3}, "structure": {"cell": {"a": 7.003, "c": 16.779}, "sites": [["Cu", "3a", 0, 0, 0], ["Cu", "6c", 0, 0, 0.3786], ["Ir", "9d", 0.5, 0, 0.5], ["S", "6c", 0, 0, 0.2404], ["S", "18h", 0.1551, 0.8449, 0.0878]], "relaxed_in": "r²SCAN", "starting_structure": "a calculated one from the Alexandria database"}, "ground_state": {"method": "r²SCAN", "program": "dft", "energy_above_hull_meV_per_atom": 44, "magnetic_order": "none"}, "notes_on_the_results": {"notes": ["The plasma frequency is 1.34 eV in the ab plane and 1.46 along c, with a root mean square of 1.38. On their own k-mesh, these sums have 0.58 states per eV and atom at the Fermi level.", "The resistivity times λ is 42.3 × 10⁻¹⁶ Ω m² in the ab plane and 38.6 along c, with a harmonic mean of 40.9."]}, "run_times": {"this_property": ["r²SCAN single point with band energies, 5 runs (14 atoms, 6×6×6 k-mesh): from 9 s (bands at 44 k-points) to 34 s (bands at 320 k-points) on 16 vCPUs (AMD EPYC), summing to 94 s.", "BoltzTraP2, band interpolation and Boltzmann transport, 3 runs (14 atoms, 6 bands): from 3 s (44 irreducible k-points) to 4 s (264 irreducible k-points) on 4 vCPUs (AMD EPYC), summing to 10 s.", "Together these used 26 vCPU-minutes."]}}